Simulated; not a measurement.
{"step": "CoCp(CO)2* → CoCp(CO)* + CO*", "covered_by": "(Cp)*, 5 in the cell, or 3.4 a nm²", "abbreviations": {"Cp": "cyclopentadienyl, C5H5"}, "face": "CoSi₂(111)", "about": "Part of a network of reactions for the thermal atomic layer deposition of CoSi2 on itself. The slab was cut from the crystal at rev-vdW-DF2's lattice (a = 5.349 Å), and is 10.7 Å thick, with its lowest 50% of atoms held and Si outermost. In rev-vdW-DF2 it had the lowest surface energy of 18 endings of 9 low-index faces that aren't polar, each in its smallest cell, at chemical potentials midway between those of the film's equilibria with its two neighbouring solids. In rev-vdW-DF2's tests of this slab with Cl, CO and an adatom, a finer k-mesh than the energies' moved an energy of adsorption by up to 0.02 eV (1.6%), a wider cell (where the site was the same) by 0.01 eV (1.2%), and more held layers by 0.09 eV (7.5%), where the percentages are of those energies' mean size.", "method": "Plane-wave PAW DFT in our DFT code. rev-vdW-DF2 made the structures and vibrations, from starts that learned potentials proposed, and r²SCAN+rVV10, optB88-vdW and RPBE are single points on those structures. optB88-vdW is close kin to rev-vdW-DF2, so their agreement shows little. RPBE has no dispersion, so it binds large fragments too weakly, to the slab and to each other. A star marks what is adsorbed. Energies are electronic, with no zero-point energy unless they say so. PET-MAD ran with D3 dispersion. The slab is Co48Si96, with its lowest 72 atoms held, in a cell of 1.49 nm² by 30 Å, with a dipole correction. Its k-mesh is 2×2 shifted for structures and 3×3 shifted for energies, which are extrapolated from a Gaussian smearing of 0.2 eV. Each energy had a search for lower electronic states. rev-vdW-DF2's also tested for a magnet, and the other methods have spin only where it found one. In a bond or a structure the slab's atoms are marked (s) and the layer's (l), and z is from the slab's highest atom under the layer alone. Atoms count as bonded within 1.22 times the sum of their covalent radii plus 0.1 Å, and hollows of different stacking aren't told apart. Wavenumbers are with the slab held still, so by the reduced mass the stretch of a bond to one of its atoms is too low, by up to about half where that atom is much the lighter. The layer is held still too, so the stretch of a heavy atom's bond to one of its light atoms can be several times too low. The layer's copies are spectators, and whatever the equation names is added to them. Every structure has that same count, which stay whole on the slab but are arranged anew, and its energy is taken against the layer alone, as its own search arranged it, which needn't be the lowest way. What is added can squeeze the spectators into the rest of a small cell, which can cost more than on a wide face at this coverage. Only a metal atom that is added, bare or in a complex, may bond to spectators, and not if one of its ligands is their like. Any other bond to one counts as another species, and so as another step. Whether such a layer would form, or last at a process's temperature, isn't tested here. Each reactant and product is at its lowest found, in a cell of its own with the whole layer. But CoCp(CO)2* was sought by landing the free molecule, so a lower form may lie behind a barrier. A path may pass through such a form, and the values still count from the given one.", "the_layer_alone_in_rev-vdW-DF2": {"copies_by_their_bonds": {"C to 1 Si": 2, "C to 1 Co (×2); C to 1 Si": 2, "C to 1 Si (×3)": 1}}, "search": "The learned potential PET-MAD began 18 scans and 40 guesses with the bonds half made, tried tops in 96 further arrangements of the spectators, and refined the lowest. Another search began from a low pose of CoCp(CO)2* that DFT had relaxed. DFT tried only the lowest few paths, and a lower one may exist. Moves between sites, of the spectators too, are taken to be faster than the step.", "known_errors": ["Against 15 barriers of small molecules on Ru, Rh, Ir and NiAl, derived from measurements (three are those of functionals that match molecular beams, one of them RPBE), the mean absolute error was 0.41 eV (46% of the mean size) in rev-vdW-DF2, 0.50 (55%) in r²SCAN+rVV10, 0.35 (39%) in optB88-vdW and 0.16 (18%) in RPBE. On average rev-vdW-DF2 put the 7 from the gas 0.56 eV (77%) too low, the 5 splittings on the surface 0.29 eV (31%) too low and the 3 recombinations 0.28 eV (22%) too high. In rev-vdW-DF2, 29 differences between them of over 0.2 eV (0.87 on average) were 58% off, and 86% had the right sign. So rev-vdW-DF2 missed our pass mark (0.2 eV and 25%, with differences under 50% off and 85% right in sign). RPBE met it. Trends between faces are barely tested. No measured case had a halogen, a precursor or a large ligand, or was on Mo or a silicide.", "In all 26 whole reactions that were checked against tabulated enthalpies (of metal halides, carbonyls and RuO₄), all four methods put the way from the gaseous precursor to the film too far uphill, by a mean 1.6 to 1.9 eV a molecule (47% to 57% of the mean size). Their spread doesn't show this error, and how it's shared among the steps is unknown.", "That check is of clean faces. Among spectators only two values were checked, water's binding among O on Ru and CO's barrier to burning among O on Rh (with 0.44 of a layer, against the measured 0.5), and the mean absolute error was 0.18 eV (20% of the mean size) in rev-vdW-DF2, 0.33 (37%) in r²SCAN+rVV10, 0.18 (21%) in optB88-vdW and 0.27 (30%) in RPBE. These are too few for a pass.", "A lower arrangement may exist. A fragment that is no step's reactant has seldom had such a start.", "Of 161 random states and tops on covered faces, a search twice as long from another seed found one lower by over 0.1 eV for 29 (18%), by 1.12 eV at most, and only a higher one for 25. It found one for 1 of the 2 that had none.", "In 14 random cases with no spin in the narrower cells, VASP's r²SCAN+rVV10 gave the saddles' heights over their two ends within 0.008 eV of this program's on average (1.0% of their mean size), and 0.04 eV at worst."], "outcome": "The top is a saddle that was converged on DFT's forces, with a negative curvature along its mode. DFT relaxations from its two sides gave the structures before and after it. Those could stop at 0.05 eV/Å, so either may be a shelf and no true minimum.", "top_above_the_reactants_eV": {"covered": {"rev-vdW-DF2": 1.33, "r²SCAN+rVV10": 1.04, "optB88-vdW": 1.45, "RPBE": 2.58, "range": "1.54 eV, 96% of their mean size (0.41 eV without RPBE)"}, "clean": {"rev-vdW-DF2": 0.85, "r²SCAN+rVV10": 0.96, "optB88-vdW": 0.88, "RPBE": 1.04}}, "top_above_the_free_molecule_eV": {"covered": {"rev-vdW-DF2": 0.69, "r²SCAN+rVV10": 0.27, "optB88-vdW": 0.61, "RPBE": 3.01, "range": "2.74 eV, 239% of their mean size (0.42 eV without RPBE)", "signs": "agree"}, "clean": {"rev-vdW-DF2": -0.48, "r²SCAN+rVV10": -0.66, "optB88-vdW": -0.44, "RPBE": 1.09}}, "rise_of_the_top_from_the_clean_face_eV": {"rev-vdW-DF2": 1.16, "r²SCAN+rVV10": 0.94, "optB88-vdW": 1.05, "RPBE": 1.91, "range": "0.97 eV, 77% of their mean size (0.22 eV without RPBE)", "signs": "agree"}, "rates": {"about": "By transition-state theory, at kT/h over the highest in free energy of the top and the two sides, with no tunnelling, diffusion or count of equivalent paths. Where two fragments meet, a constant is per site, and is to be multiplied by both coverages. The adsorbate's atoms vibrate harmonically on a rigid slab, with imaginary modes and those under 50 cm⁻¹ raised to that, which understates the entropy of what is loosely bound. They leave out the layer's own vibrations and the entropy of its arrangements. The products apart have no energy here, so no rise to them is counted.", "°C": [200, 300, 400], "forward": {"rev-vdW-DF2_zero_point_change_to_the_top_eV": -0.06, "rev-vdW-DF2_prefactor_over_the_top_at_300_°C_per_s": "3.2e+10", "log10_rate_constant_per_s": {"rev-vdW-DF2": [-3.0, -0.6, 1.0], "r²SCAN+rVV10": [0.1, 1.9, 3.2], "optB88-vdW": [-4.3, -1.7, 0.1], "RPBE": [-16.3, -11.6, -8.3], "range": [16.4, 13.5, 11.5], "range_without_RPBE": [4.4, 3.6, 3.1]}}, "from_the_gas": {"about": "Of an ideal gas that is trapped at every collision, and then either leaves or takes this step, on 15 sites a nm². It assumes a free way to where the path begins, which may be a ready hole in the layer, so the real chance may be orders of magnitude lower.", "collisions_per_site_and_s_at_10_Pa": [6000.0, 5500.0, 5000.0], "log10_chance_per_collision_if_the_way_in_is_free": {"rev-vdW-DF2": [-14.0, -12.6, -11.6], "r²SCAN+rVV10": [-9.6, -9.0, -8.5], "optB88-vdW": [-13.1, -11.9, -11.0], "RPBE": [-38.7, -33.0, -29.0], "range": [29.1, 24.0, 20.5], "range_without_RPBE": [4.4, 3.6, 3.1]}}}, "in_rev-vdW-DF2": {"apart": {"CoCp(CO)2*": "it lies clear of the slab"}, "along_the_path": {"before": {"eV_against_the_top_on_the_structures_mesh": -0.74, "parting_Co1–C14_Å": 1.86, "bonded": "Co to 1 Co and 1 Si; C to 1 Co; C to 1 Co and 1 Si; O to 1 Si"}, "top": {"eV_against_the_top_on_the_structures_mesh": 0.0, "parting_Co1–C14_Å": 2.65, "bonded": "Co to 1 Co and 1 Si; C to 1 Co; C to 1 Co and 1 Si; O to 1 Si"}, "after": {"eV_against_the_top_on_the_structures_mesh": -0.66, "parting_Co1–C14_Å": 3.47, "bonded": "Co to 1 Co and 1 Si; C to 1 Co; C to 1 Co and 1 Si"}}, "at_the_top": {"bonds_to_the_slab_Å": {"Co1–Si(s)": [2.31], "Co1–Co(s)": [2.58], "C12–Co(s)": [1.88], "C14–Co(s)": [1.77], "C14–Si(s)": [2.24], "O15–Si(s)": [2.04]}, "own_bonds_Å": {"Co1–C2": 2.15, "Co1–C4": 2.15, "C2–C4": 1.43, "Co1–C6": 2.15, "C4–C6": 1.42, "Co1–C8": 2.13, "C6–C8": 1.43, "Co1–C10": 2.14, "C2–C10": 1.42, "C8–C10": 1.43, "Co1–C12": 1.9, "C12–O13": 1.2, "C14–O15": 1.24}, "bader_charge_e": -1.06, "bader_charges_e": {"Co1": 0.43, "C2": -0.1, "C4": -0.09, "C6": -0.1, "C8": -0.12, "C10": -0.12, "C12": 0.59, "O13": -1.14, "C14": 0.48, "O15": -1.24}, "work_function_eV": {"the_layer_alone": 4.11, "with_it": 4.14}, "moment_of_the_cell_μB": 0.73, "wavenumbers_cm-1": "242i 66 83 99 129 139 148 174 189 219 266 292 306 340 366 418 451 499 514 565 568 803 810 815 818 836 898 905 999 1011 1050 1056 1122 1252 1341 1347 1410 1424 1428 1678 3127 3137 3144 3155 3162", "to_the_nearest_spectators_Å": ["H11–C(l) 2.35", "O15–H(l) 2.39", "H9–C(l) 2.43"], "structure_Å": "Co1 0.00 0.00 2.11; C2 -1.04 -0.24 3.98; H3 -2.12 -0.18 4.08; C4 -0.13 0.86 4.08; H5 -0.42 1.90 4.24; C6 1.18 0.38 3.87; H7 2.09 0.97 3.87; C8 1.09 -1.03 3.63; H9 1.93 -1.70 3.48; C10 -0.28 -1.40 3.70; H11 -0.67 -2.42 3.60; C12 -1.06 1.47 1.55; O13 -1.66 2.34 2.13; C14 2.44 -0.30 1.13; O15 3.05 0.66 1.64; Co(s) -0.75 0.86 -0.20; Si(s) 0.15 -1.24 0.17; Co(s) 2.46 -1.10 -0.44; Si(s) 3.69 0.93 -0.27; C(l) -1.04 -4.46 2.50; H(l) 4.71 2.19 2.45; C(l) 4.23 -2.26 2.92"}}, "notes": ["CoCp(CO)2* is bound differently on the clean face (Co to 1 Co and 1 Si; C to 1 Co), so the two faces' values are of unlike states.", "In RPBE the reactant lies above the free molecule at this structure, so barriers and rates from that state mean little there."], "run_times": ["a search for a fragment's layers with the learned potential PET-MAD (244 atoms): 6,794 s on 16 vCPUs (AMD EPYC).", "anneals by molecular dynamics, and relaxations with a learned potential, and not DFT (194 atoms): 137 s on one shared H100.", "relaxations with a learned potential, and not DFT (194 atoms): 3 s on one shared H100.", "rev-vdW-DF2 relaxation of a slab in our DFT code, 5 runs (194 atoms): 321 to 656 s each on 16 vCPUs (AMD EPYC, Intel Xeon).", "rev-vdW-DF2 single point on a slab in our DFT code, with a search for lower electronic states, 2 runs (194 atoms): 76 to 832 s each on 16 vCPUs (AMD EPYC).", "a search for a fragment's poses with the learned potential PET-MAD (159 atoms): 2,742 s on 16 vCPUs (AMD EPYC).", "a search for a step's saddles with the learned potential PET-MAD, 3 runs (159 to 209 atoms): 5,202 to 5,813 s each on 16 vCPUs (AMD EPYC, Intel Xeon).", "a search for a fragment's poses among spectators with the learned potential PET-MAD (209 atoms): 7,524 s on 16 vCPUs (Intel Xeon).", "rev-vdW-DF2 search for a saddle and its ends in our DFT code, with the learned potential PET-MAD choosing the steps, 2 runs (209 atoms): 8,230 to 13,113 s each on 16 vCPUs (Intel Xeon).", "r²SCAN+rVV10 single point on a slab in our DFT code, with a search for lower electronic states (194 atoms): 447 s on 16 vCPUs (AMD EPYC).", "optB88-vdW single point on a slab in our DFT code, with a search for lower electronic states (194 atoms): 108 s on 16 vCPUs (AMD EPYC).", "RPBE single point on a slab in our DFT code, with a search for lower electronic states (194 atoms): 113 s on 16 vCPUs (AMD EPYC).", "rev-vdW-DF2 single point on a slab in our DFT code, with a search for lower electronic states (209 atoms): 932 s on 32 vCPUs (Intel Xeon).", "r²SCAN+rVV10 single point on a slab in our DFT code, with a search for lower electronic states (209 atoms): 596 s on 32 vCPUs (Intel Xeon).", "optB88-vdW single point on a slab in our DFT code, with a search for lower electronic states (209 atoms): 786 s on 32 vCPUs (Intel Xeon).", "RPBE single point on a slab in our DFT code, with a search for lower electronic states (209 atoms): 438 s on 32 vCPUs (Intel Xeon).", "rev-vdW-DF2 force constants of an adsorbate by finite differences in our DFT code, 3 runs (209 atoms): 2,568 to 3,616 s each on 16 vCPUs (Intel Xeon)."]}